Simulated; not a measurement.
{"formula": "CsZn2InCl6", "space_group": "C2/c", "property": "relaxed structure and formation energy", "method": {"name": "r²SCAN+rVV10", "program": "dft"}, "notes": ["A learned potential took the relaxation's first steps, and DFT finished it. No distortion of lower symmetry was looked for, except any that an order of spins or orbitals brings, so the crystal may be unstable against one.", "The hull is built from a list of measured and predicted phases of these elements, in the same method. Most of those were relaxed by a learned potential and then loosely by DFT, which in a few left the potential's cell as it was.", "A label such as Cl1 counts that element's sites, in the structure's order.", "The formation energy is relative to bcc Cs, hcp Zn, fcc In and Cl₂ molecules.", "Our list of phases has no other structure of this formula, so none was compared.", "The gap of a halide in r²SCAN+rVV10 is typically 25 to 35% too narrow, by our tests."], "caution": "Some of these results are doubtful; see the notes after them.", "values": {"formation_energy_eV_per_atom": -1.529, "energy_above_hull_meV_per_atom": 36, "cohesive_energy_eV_per_atom": 2.99, "band_gap_eV": 3.36, "gap_is_direct": false, "least_direct_gap_eV": 3.38, "density_g_per_cm3": 3.44, "volume_Å3_per_atom": 28.5, "magnetic_order": "none", "dimensions_of_bonding": 3, "is_polar": false, "nearest_neighbours_Å": {"Zn–Cl": 2.21, "In–Cl": 2.97, "Cs–Cl": 3.53}, "neighbours": {"Cs": "10 Cl at 3.53 to 4.06 Å and 2 In at 3.96 Å", "Zn": "4 Cl at 2.21 to 2.35 Å [ZnCl₄ tetrahedron, angles 100 to 115°]", "In": "6 Cl (2 at 2.97, 2 at 3.07 and 2 at 3.12 Å)", "Cl1": "1 Zn at 2.23 Å, 2 In at 2.97 and 3.07 Å and 1 Cs at 3.54 Å", "Cl2": "2 Zn at 2.34 and 2.35 Å (119° apart) and 2 Cs at 3.53 and 3.79 Å", "Cl3": "1 Zn at 2.21 Å, 1 In at 3.12 Å (Zn–Cl–In 115°) and 2 Cs at 3.65 and 4.06 Å"}, "lowest_mixture_of_other_formulas": [{"formula": "CsZn2Cl5", "space_group": "P31m", "share_of_atoms": 0.8, "formation_energy_eV_per_atom": -1.703, "structure_is_from": "our own calculations"}, {"formula": "In7Cl9", "space_group": "Pa-3", "share_of_atoms": 0.178, "formation_energy_eV_per_atom": -1.137, "structure_is_from": "the Materials Project"}, {"formula": "In", "share_of_atoms": 0.022}], "energy_above_that_mixture_meV_per_atom": 36}, "structure": {"cell": {"a": 13.813, "b": 12.128, "c": 7.108, "beta": 106.78}, "sites": [["Cs", "4e", 0, 0.2095, 0.25], ["Zn", "8f", 0.2225, 0.0799, 0.7585], ["In", "4e", 0, 0.6456, 0.25], ["Cl", "8f", 0.1122, 0.4567, 0.1483], ["Cl", "8f", 0.1366, 0.0237, -0.0185], ["Cl", "8f", 0.2014, 0.259, 0.7028]], "relaxed_in": "r²SCAN+rVV10", "before_relaxation": {"source": "a calculated one from the Alexandria database", "space_group": "C2/c", "cell": {"a": 14.005, "b": 13.831, "c": 7.163, "beta": 101.14}, "sites": [["Cs", "4e", 0, 0.1852, 0.25], ["Zn", "8f", 0.2175, 0.0851, 0.767], ["In", "4e", 0, 0.6051, 0.25], ["Cl", "8f", 0.1191, 0.4193, 0.1767], ["Cl", "8f", 0.1474, 0.0215, 0.0164], ["Cl", "8f", 0.1515, 0.2314, 0.6962]]}}, "notes_on_the_results": {"notes": ["The crystal's relaxation moved far from the starting structure.", "Through its 4 Cl, Zn shares corners with 2 Zn (Zn–Cl–Zn 119°) and 3 In. Through its 6 Cl, In shares edges with 2 In, and corners with 6 Zn. That count leaves out Cs.", "No moments survive from a start with parallel spins.", "The band gap is indirect, from the zone-boundary point k = (1, 0, 0) to a point near k = (0, 0.44, 0). At their nearest, the two edges' k-points lie 0.29 Å⁻¹ apart. The least direct gap lies at the zone-boundary point k = (1, 0, 0). Here k is in the reciprocal axes of the conventional cell."], "on_the_method": {"known_error": "On compounds with a large volume per atom in our tests, it missed measured formation enthalpies by 0.06 eV per atom and volumes by 1.7% on average. Its competing phases and elements may have used any of our builds. Put on one zero, their energies agreed within 0.13 meV per atom in nine of ten, but about one magnetic run in fifty ended in another state."}}, "run_times": {"relaxation_and_ground_state": ["The learned potential PET-MAD, first guess at the structure, which DFT may not use (20 atoms): 15 s on 4 vCPUs (AMD EPYC).", "r²SCAN+rVV10 single point, 2 runs (20 atoms): 9 s (16 k-points, spin-polarised) and 9 s (75 k-points) on 16 vCPUs.", "r²SCAN+rVV10 relaxation, 2 runs (20 atoms): 9 s (18 k-points, 2 steps) and 29 s (16 k-points, 12 steps) on 16 vCPUs (Intel Xeon).", "r²SCAN+rVV10 single point with band energies, 2 runs (20 atoms, 18 k-points): 9 s (bands at 16 k-points) and 14 s (bands at 57 k-points) on 16 vCPUs (Intel Xeon).", "Together these used 22 vCPU-minutes."]}}